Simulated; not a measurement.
{"formula": "C26H18F8N4O8", "space_group": "P-1", "property": "refractive index and optical absorption", "method": {"name": "r²SCAN+rVV10 by independent particles, moved to HSE06's gap, without excitons, local fields, phonons or spin–orbit coupling", "program": "dft", "known_error": "In our tests on three crystals of molecules or rare-gas atoms the refractive index was 6 to 9% too high, partly because their relaxed cells are denser than the measured ones."}, "notes": ["Local fields, which are strong in a molecule or a molecular ion, would lower the index most along its bonds, and can halve the birefringence, though they hardly changed a carbonate's.", "The onsets rest on HSE06's gap, which is too narrow in such crystals, and leave out excitons, which lower a real edge and so take back much of that error, or reverse it. In our two tests, that gap lay 0.3 and 0.4 eV above the measured edge of absorption.", "Coordinates of k are in the reciprocal axes of the conventional cell.", "The remaining notes are on the crystal's structure and ground state.", "In a crystal of molecules, the gap in r²SCAN+rVV10 was typically 35 to 45% narrower than by G₀W₀ in our tests."], "values": {"refractive_index_at_long_wavelengths": 1.72, "electronic_permittivity": 2.94, "refractive_index_at_589_nm": 1.75, "refractive_index_at_589_nm_by_polarisation": {"at 18° from a": 1.54, "at 24° from c": 1.83, "at 19° from b": 1.87}, "birefringence_at_long_wavelengths": 0.291, "birefringence_at_589_nm": 0.326, "abbe_number": 26, "onset_of_direct_absorption_at_1_per_μm_eV": 4.41, "onset_above_band_gap_eV": 0.06, "onset_of_direct_absorption_at_10_per_μm_eV": 4.62, "direct_absorption_at_589_nm_per_μm": 0, "efficiency_of_an_ideal_solar_cell_0.5_μm_thick_by_direct_absorption_percent": 0.0}, "structure": {"cell": {"a": 6.944, "b": 9.612, "c": 9.495, "alpha": 92.73, "beta": 109.34, "gamma": 89.24}, "sites": [["C", "2i", 0.0346, 0.3023, 0.4776], ["C", "2i", 0.0718, 0.5613, 0.5085], ["C", "2i", 0.1646, 0.8894, 0.4574], ["C", "2i", 0.1912, 0.8743, 0.6947], ["C", "2i", 0.1981, 0.3541, 0.9729], ["C", "2i", 0.2196, 0.4973, 0.9724], ["C", "2i", 0.2389, 0.1309, 0.1146], ["C", "2i", 0.2723, 0.2833, 0.1046], ["C", "2i", 0.2867, 0.9949, 0.5376], ["C", "2i", 0.318, 0.5777, 0.1013], ["C", "2i", 0.3472, 0.7337, 0.1011], ["C", "2i", 0.3712, 0.3635, 0.2341], ["C", "2i", 0.3929, 0.5064, 0.2327], ["H", "2i", 0.0997, 0.3035, 0.3877], ["H", "2i", 0.1256, 0.5623, 0.4125], ["H", "2i", 0.1579, 0.2819, 0.5811], ["H", "2i", 0.1123, 0.8636, 0.3392], ["H", "2i", 0.1686, 0.8399, 0.7947], ["H", "2i", 0.2057, 0.5511, 0.6077], ["H", "2i", 0.2347, 0.949, 0.0169], ["H", "2i", 0.3595, 0.0779, 0.502], ["H", "2i", 0.3803, 0.0553, 0.7674], ["O", "2i", 0.2016, 0.0873, 0.2212], ["O", "2i", 0.2001, 0.7993, 0.0141], ["O", "2i", 0.2576, 0.0544, 0.0023], ["O", "2i", 0.4879, 0.2178, 0.8144], ["N", "2i", 0.106, 0.8162, 0.5578], ["N", "2i", 0.3018, 0.9828, 0.6841], ["F", "2i", 0.0959, 0.2878, 0.8437], ["F", "2i", 0.142, 0.5568, 0.8406], ["F", "2i", 0.4507, 0.3032, 0.3649], ["F", "2i", 0.4832, 0.5753, 0.363]], "relaxed_in": "r²SCAN+rVV10", "starting_structure": "a measured one from the Crystallography Open Database"}, "ground_state": {"method": "r²SCAN+rVV10", "program": "dft", "energy_above_hull_meV_per_atom": 287, "magnetic_order": "none"}, "notes_on_the_results": {"notes": ["Every transition is moved up by 0.89 eV, which makes the least direct gap 4.35 eV, as in HSE06. That is also its band gap.", "The transition across r²SCAN+rVV10's least direct gap, at the zone-boundary point k = (0, 0.5, −0.5), is forbidden or nearly so: its Kane energy 2|p|²/m is under 0.01 eV. The first transition at that point whose mean Kane energy is 1 eV or more lies 0.31 eV higher.", "Some polarisation reaches 1 per μm at 4.38 eV, and at 4.73 eV all of them do, a spread of 0.35 eV. The first polarisation lies at 30° from c and the last at 18° from a, 86° apart.", "Up to 11 eV, the mean ε₂, smoothed by 0.1 eV, has 5 peaks, of which the lowest in energy and the most prominent are 3.1 at 4.8 eV, 3.7 at 6.2 eV, 2.5 at 7.4 eV and 2.0 at 7.9 eV.", "The remaining notes are on the crystal's structure and ground state.", "Its volume ends 7% smaller than in the measured structure from which it began. The calculation leaves out thermal and zero-point expansion."]}, "run_times": {"this_property": ["HSE06 single point with band energies (64 atoms, 12 k-points, bands at 6 k-points): 43 s on 16 vCPUs (Intel Xeon).", "r²SCAN+rVV10 single point with independent-particle optics (64 atoms, 36 k-points, 272 bands, k·p interpolation between the k-points): 86 s on 16 vCPUs (Intel Xeon).", "r²SCAN+rVV10 single point with independent-particle optics (64 atoms, 36 k-points, 1 k-point for the optics, 88 empty bands): 72 s on 16 vCPUs (Intel Xeon).", "Together these used 54 vCPU-minutes."]}}